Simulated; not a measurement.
{"kind": "the pinning of a ferroelectric domain wall by a point defect", "material": "GaN", "phase": "wurtzite (P6₃mc), whose non-polar parent has flat hexagonal layers. That phase is assumed, and needn't be the stable one, nor switch in practice", "condition": "on its own relaxed lattice", "wall": "180° wall on (10-10), the zigzag inversion boundary IDB*", "defect": "Hf in place of Ga, with a charge of +1", "site": "at (0.333, 0.667, 0) of the non-polar parent's cell", "method": "Plane-wave PAW DFT at 0 K, with no applied field and no zero-point energy, in our DFT code, whose builds are named with the runs below. The main method is r²SCAN+rVV10, on whose forces the structures were relaxed. The periodic cell has 216 sites and two walls, and is 25 Å long. Its vectors are held at the clean cell's, midway through a step. The defect repeats every 9.5 Å along the wall, one to 99 Å², and every energy is for that area. A uniform background balances its charge, with no correction. Its images make a charged sheet, whose field can attract a wall that is more polarisable than a domain. One wall was put at 4 places, 2.8 Å apart. At each, the defect began on its own site, wherever the switching had carried that, and its diffusion wasn't searched. Deep in a domain the defect lies 7.3 Å or more from either wall. Each time DFT relaxed it, the learned potential PET-MAD then relaxed 11 shaken copies, and DFT tried the lowest other forms that it found, and those from the wall's other places, if any. A wall's stated distance leaves out any slide or lean of under a fifth of a step. At its lowest place, the host's moves and any empty site count from a clean cell whose wall lies only about there, which can shift them by 0.1 Å or more. A climbing elastic band joins each place to the next. It began on the clean wall's path, and on another too where PET-MAD found a lower one from other orders of the moving rows. The wall was held flat, so that all the rows of atoms in one plane reverse together, and PET-MAD proposed the band's steps. A wall that moves row by row meets lower barriers. The values in r²SCAN, PBEsol, LDA and HSE06 are single points on the main method's structures, stretched to each one's own lattice, which tend to agree better than separate relaxations would. Our DFT code's energies are on a shifted 2×2×1 k-mesh, at a cutoff of 540 eV (510 in HSE06). Its search for lower electronic states was on for each of those points, which were closed shells, without spin.", "numerical_checks": "For 55 cases in AlN, GaN and ZnO, a cell of 1.5 or 2 times the area, with longer columns, changed 54 bindings by 0.012 eV on average (7% of their mean size, and 0.15 eV at most, though some under 0.04 eV rose by half or more), and one by 0.22 eV, or 46% (GaN's N vacancy with a charge of +3, which took another form in the wider cell). But the barrier through the defect, less the clean wall's, fell in 46 of the 47 that have one, on average by about 100% of its mean size, and in nine enough to change its sign. For three defects in PbTiO₃, at 2.25 times the area, those two changes were 27% and 87%. For six at HfO₂'s Pbca wall, at twice the area, they were 7% and 104%, and for a charged vacancy the second changed sign. At another of HfO₂'s (010) walls three bindings fell by 8 to 38%, most for a charged vacancy that had held the wall partway through a step. So barriers, and such bindings, hold only for the cell that is named. Other walls of fluorites, and the niobates, hadn't been compared so. In 16 cases VASP's bindings on the same structures differed by 4% on average. Three times as many shaken copies changed none of 15 defects in AlN, HfO₂ and PbTiO₃ by over 1 meV, but shakes can miss a lower form altogether. Only fluorites can have had such starts, and the method says if they did. ", "series": ["The 180° wall on (10-10), the zigzag inversion boundary IDB*, in GaN, on its own relaxed lattice, with a defect at (0.333, 0.667, 0) of the non-polar parent's cell, in a supercell of 216 sites, changing the defect"], "lab_check": "No measured barrier or binding energy was found, nor any directly measured wall energy, so those are unchecked. The main method met five of six marks on walls' structure and gap, which were set beforehand. At GaN's (10-10) wall one domain's Ga layers lie 7.5 pm along c from the other's N layers, against a measured 8 ± 1 (7% less), and the wall expands by 4.7 pm, against 0 ± 4, which is the miss (1.7% of the planes' spacing; Labat et al., doi:10.1021/acsnano.5b03857). That plane is lower than (11-20), as is seen. The gap there is unchanged within 0.4%, where luminescence suggests a fall of 0.55% (arXiv:1607.04036). That met its mark only barely, so small changes of a gap shouldn't be trusted. In GaN with 31% Sc, the steps between facing columns are 2% larger for the metals, and 15% smaller for N, than those imaged in a film that its authors modelled at that share (arXiv:2312.08645).", "frame": "The wall lies in the xy plane, with the domain A above it and B below, and a step moves it upwards, so that B grows. From the non-polar parent, A's cations are shifted against its anions towards +x, and B's towards −x, and at a 90° wall both towards +z as well. A row is a line of atoms along x.", "meanings": "The binding energy is how far the lowest of the wall's places lies below the defect deep in the domain that it prefers. It's about zero or negative for a defect that repels the wall. The highest climb is the largest rise from any place to a later one as the wall passes, where steps beyond those calculated are taken to have the clean barrier.", "binding_energy_eV": {"r²SCAN+rVV10": 0.081, "r²SCAN": 0.081, "PBEsol": 0.082, "LDA": 0.082, "HSE06": 0.08}, "energy_deep_in_B_less_that_deep_in_A_eV": {"r²SCAN+rVV10": 0.0, "r²SCAN": 0.0, "PBEsol": 0.0, "LDA": 0.0, "HSE06": 0.0}, "clean_wall's_barrier_eV": {"r²SCAN+rVV10": 3.439, "r²SCAN": 3.418, "PBEsol": 3.305, "LDA": 3.459, "HSE06": 3.425}, "barrier_of_the_step_through_the_defect_upwards_and_downwards_eV": {"r²SCAN+rVV10": [3.021, 3.053], "r²SCAN": [2.998, 3.038], "PBEsol": [2.876, 2.905], "LDA": [3.022, 3.037], "HSE06": [3.002, 3.035]}, "highest_climb_to_pass_the_defect_upwards_and_downwards_eV": {"r²SCAN+rVV10": [3.563, 3.521], "r²SCAN": [3.54, 3.499], "PBEsol": [3.424, 3.387], "LDA": [3.579, 3.54], "HSE06": [3.547, 3.505]}, "agreement": "The methods agree on the sign of the defect's binding energy to the wall, and span 2% of the largest value. The methods agree on the sign of the barrier of the step through the defect, as the mean of its two directions, less the clean wall's, and span 7% of the largest value. The methods agree on the sign of the highest climb to pass the defect, in the harder direction, less the clean wall's barrier, and span 3% of the largest value.", "as_the_wall_passes": {"states": ["defect deep in A", "wall 3.7 Å below the defect", "top of band 1", "wall 0.9 Å below the defect", "top of band 2", "wall 1.8 Å above the defect", "top of band 3", "wall 4.6 Å above the defect", "defect deep in B"], "energies_eV": {"r²SCAN+rVV10": [0.0, 0.023, 3.398, -0.049, 2.972, -0.082, 3.481, -0.011, 0.0], "r²SCAN": [0.0, 0.022, 3.378, -0.042, 2.956, -0.082, 3.459, -0.011, 0.0], "PBEsol": [0.0, 0.021, 3.264, -0.053, 2.823, -0.082, 3.342, -0.01, 0.0], "LDA": [0.0, 0.021, 3.418, -0.067, 2.955, -0.082, 3.497, -0.011, 0.0], "HSE06": [0.0, 0.024, 3.386, -0.047, 2.955, -0.08, 3.467, -0.011, 0.0]}}, "in_r²SCAN+rVV10": {"clean_wall_energy_mJ_per_m2": 343, "single_domain": {"lattice_Å": {"a": 3.177, "c": 5.174}, "change_of_polarisation_as_the_wall_passes_by_Berry_phases_µC_per_cm2": 268.4}, "deep_in_A": {"Hf in place of Ga": {"distances_to_the_nearest_counter_ions_Å": [2.03, 2.03, 2.03, 2.04, 3.14], "Bader_charge": 2.34}, "furthest_move_of_a_host_atom": "N, by 0.10 Å"}, "deep_in_B": {"Hf in place of Ga": {"distances_to_the_nearest_counter_ions_Å": [2.03, 2.03, 2.03, 2.04, 3.14], "Bader_charge": 2.34}, "furthest_move_of_a_host_atom": "N, by 0.10 Å"}, "at_the_lowest_of_the_wall's_places": {"Hf in place of Ga": {"distances_to_the_nearest_counter_ions_Å": [2.01, 2.01, 2.04, 2.04, 3.15], "Bader_charge": 2.35}, "furthest_move_of_a_host_atom": "N, by 0.10 Å"}}, "from_the_last_filled_level_to_the_first_empty_one_on_the_k-mesh_deep_in_A_deep_in_B_and_at_the_lowest_place_eV": {"about": "The charged sheet bends the bands across this cell, which can narrow these by 1 eV or more, and in a squat cell its images can widen them. So they're neither the crystal's gap nor a lone defect's level.", "r²SCAN+rVV10": [3.14, 3.14, 3.12], "HSE06": [3.96, 3.95, 3.94], "with_the_walls_and_no_defect": {"r²SCAN+rVV10": 3.28, "HSE06": 4.11}}, "structure_in_r²SCAN+rVV10": {"about": "The atoms within 3.9 Å of the defect at the lowest of the wall's places, in Å from it.", "atoms": ["Hf 0.000 0.000 0.000", "N 0.618 1.667 0.941", "N 0.620 -1.666 0.941", "N 0.629 0.000 -1.939", "N -2.040 0.000 -0.014", "N 3.154 0.000 -0.009", "Ga 2.592 0.000 -1.892", "Ga -0.041 -3.218 -0.001", "Ga -0.041 3.218 -0.001", "Ga 2.628 1.618 0.913", "Ga 2.629 -1.617 0.913", "Ga -2.647 -1.615 0.887", "Ga -2.647 1.616 0.887", "Ga -0.039 -1.618 -2.816", "Ga -0.040 1.619 -2.816", "Ga -2.664 0.000 -1.892", "Ga 0.698 -1.611 2.896", "Ga 0.698 1.612 2.896", "N 0.044 0.000 3.712", "N 0.598 -3.173 -1.840", "N 0.598 3.173 -1.840", "N -1.979 -3.175 -0.016", "N -1.979 3.175 -0.016", "N -1.986 -1.588 -2.765", "N -1.986 1.588 -2.765"]}, "run_times": ["r²SCAN+rVV10 relaxation of the unit cell in our DFT code, with starts or steps proposed by the learned potential PET-MAD, and its Berry phases (4 atoms): 25 s on 8 vCPUs (AMD EPYC).", "r²SCAN+rVV10 relaxations and elastic bands of a clean wall in our DFT code, with starts or steps proposed by the learned potential PET-MAD (36 atoms): 317 s on 8 vCPUs (AMD EPYC).", "r²SCAN+rVV10 single points in our DFT code, with a search for lower electronic states (36 atoms): 57 s on 8 vCPUs (AMD EPYC).", "r²SCAN+rVV10 relaxations and elastic bands of the clean wall in the defect's cell, in our DFT code, with starts or steps proposed by the learned potential PET-MAD (216 atoms): 1,372 s on 32 vCPUs (AMD EPYC).", "r²SCAN+rVV10 relaxations of the defect with the wall at one place, in our DFT code, with starts or steps proposed by the learned potential PET-MAD, 6 runs (216 atoms): 134 to 170 s each on 16 vCPUs (AMD EPYC).", "r²SCAN+rVV10 relaxations in our DFT code, where the defect's forms at the wall's places differed, from each other's: 5 s on 16 vCPUs (AMD EPYC).", "r²SCAN+rVV10 elastic bands of one step of the wall, in our DFT code, with starts or steps proposed by the learned potential PET-MAD, 3 runs (216 atoms): 1,128 to 1,201 s each on 16 vCPUs (AMD EPYC).", "r²SCAN+rVV10 single points in our DFT code, with a search for lower electronic states, 2 runs (216 atoms): 288 to 1,047 s each on 16 vCPUs (AMD EPYC).", "r²SCAN relaxation of the unit cell in our DFT code, with starts or steps proposed by the learned potential PET-MAD, and its Berry phases (4 atoms): 25 s on 8 vCPUs (AMD EPYC).", "r²SCAN single points in our DFT code, with a search for lower electronic states, 2 runs (216 atoms): 179 to 942 s each on 16 vCPUs (AMD EPYC).", "PBEsol relaxation of the unit cell in our DFT code, with starts or steps proposed by the learned potential PET-MAD, and its Berry phases (4 atoms): 22 s on 8 vCPUs (AMD EPYC).", "PBEsol single points in our DFT code, with a search for lower electronic states, 2 runs (216 atoms): 154 to 386 s each on 16 vCPUs (AMD EPYC).", "LDA relaxation of the unit cell in our DFT code, with starts or steps proposed by the learned potential PET-MAD, and its Berry phases (4 atoms): 28 s on 8 vCPUs (AMD EPYC).", "LDA single points in our DFT code, with a search for lower electronic states, 2 runs (216 atoms): 149 to 278 s each on 16 vCPUs (AMD EPYC).", "HSE06 relaxation of the unit cell in our DFT code, with starts or steps proposed by the learned potential PET-MAD (4 atoms): 28 s on 8 vCPUs (AMD EPYC).", "HSE06 single points in our DFT code, with a search for lower electronic states, 2 runs (216 atoms): 109 to 213 s each on one H200."]}